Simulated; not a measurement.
{"material": "ZrO2 with S on 6.25% of the anion sites, stress-free", "series": ["Fluorite oxides with 4 S on anion sites, in a cell of 32 formula units, stress-free: the host changes", "ZrO2 with n S on anion sites, in a cell of 32 formula units, stress-free: the number n changes"], "method": "Plane-wave PAW DFT in our DFT code, with static nuclei, in a neutral periodic cell of 32 formula units, Zr32O60S4. Structures were searched with the learned potential PET-MAD, which also proposed the steps, and relaxed on r²SCAN+rVV10's forces at the k-point (¼, ¼, ¼). Values in r²SCAN, PBEsol and LDA are each relaxed again in that functional, on its own lattice, and HSE06's are single points on the r²SCAN+rVV10 structures. Energies, gaps and charges are taken on four k-points that include Γ, after a search for lower electronic states, which also tries spin in the main method, and in the others if the gap is narrow. A gap is between the last filled and the first empty level there, a defect's included. The smooth cutoff is centred at 570 eV, or 510 eV in HSE06. The cell's edges are free and its angles held, but for the monoclinic phase's own. The polar phase's long axis is a, its polar and spacer layers alternate along b, and its polar axis is c. Space groups are those of the pure oxides. Each phase was tested for a plateau by relaxing its atoms further, towards 0.001 eV/Å, and then its cell if they moved, and any fall of over 0.5 meV per formula unit was kept. Coordinations are Hoppe's effective ones, with their weighted bond lengths. PET-MAD tried each compensating vacancy or guest anion on each site in turn, separately in each stress-free phase. The search for the tetragonal phase leans against forms in which Hf and Zr lose their eighth bond, and of two searches for a sevenfold phase, one that keeps it whole is preferred to one that half collapses. Two cells' levels are lined up by the mean electrostatic potential at their O atoms. There is no vibrational, surface or interface energy.", "known_errors": ["The checks against measurements give mean differences, for r²SCAN+rVV10 unless another method is named. Our marks were set beforehand. A value's is in brackets, and changes between compositions or stresses have to be within 50% of their size, with 80% going the right way.", "The polar phase's lattice constants, against measured ones of HfO2 with Ce, Y or Zr and of ZrO2: 0.6% off on 16 values (mark 1%). This met our marks.", "The HSE06 gap, against a film of Hf0.5Zr0.5O2: 6% too high on 1 value (mark 10%). This met our marks.", "The tetragonal phase's energy over the monoclinic's at 0 K, against the heats of that change in hot HfO2 and ZrO2: 28% too high on 2 values (mark 30%); the change is 98% off. This missed our marks.", "Whether the dopants with which one lab found a high remanent polarisation (Y, La, Sr, Ba, Nd, Sm and Er) favour polar over monoclinic HfO2, at 6.25%, more than those with a low one (Al, Ga, In, Mg, Co and Ni): 42 of 42 pairs go the right way. This met our marks. The order within either group wasn't tested.", "Which way HfO2's phases move with more Y, Sr, Ba, Mg or Ce, against experiment: 5 of 6 go the right way. This met our marks. The wrong one is Mg's.", "Other dopants weren't checked, nor the effects of vacancies or strain.", "VASP's r²SCAN+rVV10 differs by 6% on 23 energies (of 36 meV per formula unit on average).", "In undoped crystals, on 33 energies (of 47 meV per formula unit on average), the differences from the RPA are 6% for r²SCAN+rVV10, 33% for r²SCAN, 13% for PBEsol, 35% for LDA and 50% for HSE06.", "A doped cell's stress-free phases are searched twice, the second time harder. So a lower form may remain.", "Another quasi-random arrangement of the dopants changed 84 energies between phases by 24% on average, and 28 meV per formula unit at most."], "doubts": ["Some of these results are doubtful; see the notes after them."], "energy_over_the_polar_phase_meV_per_formula_unit": {"monoclinic (P2₁/c)": {"r²SCAN+rVV10": -57.4, "r²SCAN": -67.8, "PBEsol": -68.1, "LDA": -60.5, "HSE06": -77.6, "methods_agree_on_the_sign": "yes"}, "antipolar orthorhombic (Pbca)": {"r²SCAN+rVV10": -26.7, "r²SCAN": -25.9, "PBEsol": -26.7, "LDA": -27.2, "HSE06": -25.4, "methods_agree_on_the_sign": "yes"}, "tetragonal (P4₂/nmc)": {"r²SCAN+rVV10": 41.7, "r²SCAN": 31.6, "PBEsol": 36.6, "LDA": 40.9, "HSE06": 26.8, "methods_agree_on_the_sign": "yes"}, "non-polar orthorhombic (Pbcn)": {"r²SCAN+rVV10": 50.7, "r²SCAN": 13.5, "PBEsol": 54.5, "HSE06": -7.9, "methods_agree_on_the_sign": "no among these, but there is no value in LDA"}}, "lowest_of_these": {"r²SCAN+rVV10": "monoclinic", "r²SCAN": "monoclinic", "PBEsol": "monoclinic", "LDA": "monoclinic", "HSE06": "monoclinic"}, "changes": {"from": "ZrO2, stress-free", "the monoclinic (P2₁/c) phase's energy over the polar phase's, in meV per formula unit": {"r²SCAN+rVV10": -23.2, "r²SCAN": -17.4, "PBEsol": -15.4, "LDA": -21.0, "HSE06": -14.9, "methods_agree_on_the_sign": "yes"}, "the antipolar orthorhombic (Pbca) phase's energy over the polar phase's, in meV per formula unit": {"r²SCAN+rVV10": -12.9, "r²SCAN": -15.9, "PBEsol": -15.5, "LDA": -14.0, "HSE06": -18.0, "methods_agree_on_the_sign": "yes"}, "the tetragonal (P4₂/nmc) phase's energy over the polar phase's, in meV per formula unit": {"r²SCAN+rVV10": 14.9, "r²SCAN": 1.2, "PBEsol": 10.6, "LDA": 30.8, "HSE06": -4.9, "methods_agree_on_the_sign": "no"}, "the polar phase's gap, in eV": {"r²SCAN+rVV10": -1.69, "r²SCAN": -1.7, "PBEsol": -1.61, "LDA": -1.7, "HSE06": -1.99, "methods_agree_on_the_sign": "yes"}, "the polar phase's last filled and first empty levels, in eV": {"HSE06": [1.69, -0.3]}}, "phases": {"polar orthorhombic (Pca2₁)": {"search": "PET-MAD relaxed 331 starts, of which 262 kept this phase, and r²SCAN+rVV10 refined 18.", "r²SCAN+rVV10": {"a_b_c_A": [5.324, 5.143, 5.103], "volume_per_cation_site_A3": 34.93, "by_element": {"Zr": {"coordination": 6.5, "bond_A": 2.16, "bader_charge_e": 2.65}, "O": {"coordination": 3.4, "bond_A": 2.153, "bader_charge_e": -1.34}, "S": {"coordination": 3.7, "bond_A": 2.554, "bader_charge_e": -1.13}}, "mean_anion_shifts_from_fluorite_A": {"tetragonal_along_a": 0.384, "polar_along_c": 0.365, "antipolar_along_c": 0.37}, "rms_shift_from_the_pure_phase_A": 0.22}, "r²SCAN": {"a_b_c_A": [5.338, 5.155, 5.12]}, "PBEsol": {"a_b_c_A": [5.307, 5.132, 5.086]}, "LDA": {"a_b_c_A": [5.265, 5.098, 5.042]}, "gap_eV": {"r²SCAN+rVV10": 2.71, "r²SCAN": 2.7, "PBEsol": 2.26, "LDA": 2.2, "HSE06": 3.53}, "lowest_sites_found": [{"what": "S", "bonded_sites": ["Zr", "Zr", "Zr"]}, {"what": "S", "bonded_sites": ["Zr", "Zr", "Zr"]}, {"what": "S", "bonded_sites": ["Zr", "Zr", "Zr"]}, {"what": "S", "bonded_sites": ["Zr", "Zr", "Zr"]}]}, "monoclinic (P2₁/c)": {"search": "PET-MAD relaxed 283 starts, of which 249 kept this phase, and r²SCAN+rVV10 refined 9.", "r²SCAN+rVV10": {"a_b_c_A": [5.229, 5.184, 5.319], "angles_deg": [90.0, 90.0, 98.5], "volume_per_cation_site_A3": 35.65, "by_element": {"Zr": {"coordination": 6.5, "bond_A": 2.159, "bader_charge_e": 2.65}, "O": {"coordination": 3.4, "bond_A": 2.152, "bader_charge_e": -1.34}, "S": {"coordination": 3.8, "bond_A": 2.592, "bader_charge_e": -1.14}}}, "r²SCAN": {"a_b_c_A": [5.259, 5.207, 5.322], "angles_deg": [90.0, 90.0, 98.8]}, "PBEsol": {"a_b_c_A": [5.226, 5.176, 5.303], "angles_deg": [90.0, 90.0, 98.9]}, "LDA": {"a_b_c_A": [5.176, 5.133, 5.27], "angles_deg": [90.0, 90.0, 98.7]}, "gap_eV": {"r²SCAN+rVV10": 2.59, "r²SCAN": 2.59, "PBEsol": 2.1, "LDA": 2.04, "HSE06": 3.37}, "last_filled_and_first_empty_levels'_shifts_from_the_polar_phase_eV": {"HSE06": [0.23, 0.07]}, "lowest_sites_found": [{"what": "S", "bonded_sites": ["Zr", "Zr", "Zr"]}, {"what": "S", "bonded_sites": ["Zr", "Zr", "Zr"]}, {"what": "S", "bonded_sites": ["Zr", "Zr", "Zr"]}, {"what": "S", "bonded_sites": ["Zr", "Zr", "Zr"]}]}, "antipolar orthorhombic (Pbca)": {"search": "PET-MAD relaxed 251 starts, of which 251 kept this phase, and r²SCAN+rVV10 refined 15.", "r²SCAN+rVV10": {"a_b_c_A": [5.341, 5.083, 5.137], "volume_per_cation_site_A3": 34.87, "by_element": {"Zr": {"coordination": 6.5, "bond_A": 2.162, "bader_charge_e": 2.65}, "O": {"coordination": 3.4, "bond_A": 2.154, "bader_charge_e": -1.34}, "S": {"coordination": 4.0, "bond_A": 2.564, "bader_charge_e": -1.13}}}, "r²SCAN": {"a_b_c_A": [5.351, 5.095, 5.155]}, "PBEsol": {"a_b_c_A": [5.328, 5.067, 5.122]}, "LDA": {"a_b_c_A": [5.291, 5.032, 5.078]}, "gap_eV": {"r²SCAN+rVV10": 2.76, "r²SCAN": 2.77, "PBEsol": 2.3, "LDA": 2.23, "HSE06": 3.57}, "last_filled_and_first_empty_levels'_shifts_from_the_polar_phase_eV": {"HSE06": [-0.19, -0.16]}, "lowest_sites_found": [{"what": "S", "bonded_sites": ["Zr", "Zr", "Zr"]}, {"what": "S", "bonded_sites": ["Zr", "Zr", "Zr"]}, {"what": "S", "bonded_sites": ["Zr", "Zr", "Zr"]}, {"what": "S", "bonded_sites": ["Zr", "Zr", "Zr"]}]}, "tetragonal (P4₂/nmc)": {"search": "PET-MAD relaxed 627 starts, of which 204 kept this phase, and r²SCAN+rVV10 refined 18.", "r²SCAN+rVV10": {"a_b_c_A": [5.323, 5.167, 5.185], "volume_per_cation_site_A3": 35.65, "by_element": {"Zr": {"coordination": 6.2, "bond_A": 2.149, "bader_charge_e": 2.65}, "O": {"coordination": 3.2, "bond_A": 2.146, "bader_charge_e": -1.34}, "S": {"coordination": 4.1, "bond_A": 2.556, "bader_charge_e": -1.15}}, "rms_shift_from_the_pure_phase_A": 0.37, "share_of_Hf_and_Zr_with_eight_bonds_of_those_that_vacancies_allow": 0.34}, "r²SCAN": {"a_b_c_A": [5.347, 5.179, 5.197]}, "PBEsol": {"a_b_c_A": [5.299, 5.154, 5.173]}, "LDA": {"a_b_c_A": [5.24, 5.117, 5.135]}, "gap_eV": {"r²SCAN+rVV10": 3.14, "r²SCAN": 3.17, "PBEsol": 2.65, "LDA": 2.59, "HSE06": 4.01}, "last_filled_and_first_empty_levels'_shifts_from_the_polar_phase_eV": {"HSE06": [-0.48, 0.01]}, "lowest_sites_found": [{"what": "S", "bonded_sites": ["Zr", "Zr", "Zr", "Zr"]}, {"what": "S", "bonded_sites": ["Zr", "Zr", "Zr", "Zr"]}, {"what": "S", "bonded_sites": ["Zr", "Zr", "Zr", "Zr"]}, {"what": "S", "bonded_sites": ["Zr", "Zr", "Zr", "Zr"]}]}, "non-polar orthorhombic (Pbcn)": {"search": "PET-MAD relaxed 267 starts, of which 259 kept this phase, and r²SCAN+rVV10 refined 18.", "r²SCAN+rVV10": {"a_b_c_A": [5.643, 5.091, 5.251], "volume_per_cation_site_A3": 37.72, "by_element": {"Zr": {"coordination": 5.5, "bond_A": 2.109, "bader_charge_e": 2.66}, "O": {"coordination": 2.9, "bond_A": 2.105, "bader_charge_e": -1.34}, "S": {"coordination": 3.9, "bond_A": 2.572, "bader_charge_e": -1.18}}}, "r²SCAN": {"a_b_c_A": [5.72, 5.08, 5.28]}, "PBEsol": {"a_b_c_A": [5.644, 5.076, 5.241]}, "gap_eV": {"r²SCAN+rVV10": 3.4, "r²SCAN": 3.34, "PBEsol": 2.89, "HSE06": 4.24}, "last_filled_and_first_empty_levels'_shifts_from_the_polar_phase_eV": {"HSE06": [-0.45, 0.27]}, "lowest_sites_found": [{"what": "S", "bonded_sites": ["Zr", "Zr", "Zr"]}, {"what": "S", "bonded_sites": ["Zr", "Zr", "Zr"]}, {"what": "S", "bonded_sites": ["Zr", "Zr", "Zr"]}, {"what": "S", "bonded_sites": ["Zr", "Zr", "Zr"]}]}}, "r²SCAN+rVV10_structure_of_the_polar_phase": {"cell_A": [[10.647, 0.0, 0.0], [0.0, 10.286, 0.0], [0.0, 0.0, 10.205]], "fractional_positions": {"Zr": "0.0170 0.0090 0.0055; 0.9999 0.0172 0.5059; 0.9855 0.2411 0.2506; 0.9816 0.2480 0.7540; 0.0126 0.5112 0.0035; 0.0057 0.5086 0.5022; 0.9854 0.7456 0.2532; 0.9863 0.7472 0.7540; 0.2375 0.0113 0.2400; 0.2245 0.0356 0.7473; 0.2665 0.2407 0.0011; 0.2624 0.2458 0.4962; 0.2318 0.5057 0.2415; 0.2272 0.4994 0.7578; 0.2680 0.7453 0.9985; 0.2602 0.6898 0.5002; 0.5202 0.0026 0.9973; 0.5193 0.0411 0.5004; 0.4851 0.2410 0.2435; 0.4855 0.2463 0.7565; 0.5189 0.5038 0.0029; 0.5216 0.5026 0.4892; 0.4845 0.7386 0.2318; 0.4883 0.6940 0.7449; 0.7346 0.0083 0.2512; 0.7483 0.0170 0.7604; 0.7650 0.2435 0.0058; 0.7668 0.2460 0.4981; 0.7382 0.5125 0.2491; 0.7412 0.5080 0.7534; 0.7681 0.7448 0.0034; 0.7622 0.7486 0.5006", "O": "0.1314 0.1497 0.1250; 0.1174 0.1467 0.3747; 0.1219 0.1604 0.6239; 0.1162 0.1494 0.8764; 0.0644 0.4113 0.1837; 0.1855 0.4168 0.4385; 0.0597 0.4117 0.6870; 0.1829 0.4096 0.9401; 0.1327 0.6480 0.1254; 0.1123 0.6368 0.3723; 0.1216 0.6303 0.6248; 0.1102 0.6370 0.8790; 0.0622 0.9173 0.1957; 0.0456 0.9318 0.7039; 0.1884 0.9253 0.9674; 0.3846 0.1031 0.1210; 0.3724 0.1116 0.3681; 0.3789 0.1208 0.6216; 0.3629 0.1088 0.8747; 0.3153 0.3356 0.1851; 0.4370 0.3347 0.4363; 0.3079 0.3326 0.6971; 0.4383 0.3333 0.9422; 0.3777 0.5987 0.1205; 0.3721 0.5888 0.3646; 0.3754 0.5719 0.6204; 0.3763 0.5858 0.8754; 0.3113 0.8335 0.2023; 0.4465 0.8197 0.9885; 0.6317 0.1426 0.1256; 0.6229 0.1567 0.3715; 0.6347 0.1523 0.6261; 0.6247 0.1540 0.8782; 0.5673 0.4119 0.1857; 0.6879 0.4124 0.4318; 0.5647 0.4129 0.6891; 0.6870 0.4120 0.9354; 0.6354 0.6419 0.1208; 0.6220 0.6392 0.3645; 0.6392 0.6316 0.6217; 0.6219 0.6416 0.8759; 0.5680 0.9140 0.1951; 0.6941 0.9276 0.4408; 0.6994 0.9210 0.9535; 0.8836 0.1071 0.1296; 0.8674 0.1108 0.3769; 0.8772 0.1159 0.6300; 0.8716 0.1123 0.8828; 0.8167 0.3404 0.1845; 0.9351 0.3394 0.4320; 0.8169 0.3456 0.6778; 0.9309 0.3459 0.9315; 0.8842 0.6094 0.1282; 0.8656 0.6102 0.3784; 0.8822 0.6138 0.6278; 0.8663 0.6120 0.8772; 0.8164 0.8378 0.1900; 0.9348 0.8411 0.4392; 0.8096 0.8427 0.6867; 0.9388 0.8390 0.9389", "S": "0.2084 0.9205 0.4737; 0.4644 0.8105 0.4776; 0.2796 0.8035 0.7408; 0.5351 0.9278 0.7345"}}, "notes_on_the_results": {"doubts": ["The cell that is listed as tetragonal is so only on average. It has distorted with the cell's own period, and only 34% of the Hf and Zr that could have eight bonds keep them. An undistorted tetragonal phase would lie higher.", "In LDA, the Pbcn phase relaxed to a structure nearer to the tetragonal phase. It ended 0.41 Å rms from the pure tetragonal phase, with 7 atoms over 0.7 Å from its sites, and 43% of the way to the polar phase."]}, "run_times": ["one phase's search with PET-MAD, and its r²SCAN+rVV10 relaxations in our DFT code, 10 runs (96 atoms): 681 to 8,617 s each on 8 vCPUs (AMD EPYC, AMD EPYC 9755, Intel Xeon).", "tighter r²SCAN+rVV10 relaxations of the phases in our DFT code, 5 runs (96 atoms): 42 to 79 s each on 8 vCPUs (AMD EPYC 9755).", "r²SCAN+rVV10 single points in our DFT code, with a search for lower electronic states and Bader charges (96 atoms): 1,465 s on 8 vCPUs (Intel Xeon).", "the phases, bands and saddle relaxed again in r²SCAN, in our DFT code, with steps from PET-MAD (96 atoms): 1,430 s on 8 vCPUs (Intel Xeon).", "tighter r²SCAN relaxations of the phases in our DFT code (96 atoms): 277 s on 8 vCPUs (AMD EPYC 9755).", "r²SCAN single points in our DFT code, with a search for lower electronic states (96 atoms): 945 s on 8 vCPUs (AMD EPYC 9755).", "the phases, bands and saddle relaxed again in PBEsol, in our DFT code, with steps from PET-MAD (96 atoms): 1,412 s on 8 vCPUs (Intel Xeon).", "tighter PBEsol relaxations of the phases in our DFT code (96 atoms): 209 s on 8 vCPUs (AMD EPYC 9755).", "PBEsol single points in our DFT code, with a search for lower electronic states (96 atoms): 198 s on 8 vCPUs (AMD EPYC 9755).", "the phases, bands and saddle relaxed again in LDA, in our DFT code, with steps from PET-MAD (96 atoms): 2,516 s on 8 vCPUs (Intel Xeon).", "tighter LDA relaxations of the phases in our DFT code (96 atoms): 220 s on 8 vCPUs (AMD EPYC 9755).", "LDA single points in our DFT code, with a search for lower electronic states (96 atoms): 200 s on 8 vCPUs (AMD EPYC 9755).", "HSE06 single points in our DFT code, with a search for lower electronic states, 3 runs (96 atoms): 13 to 89 s each on one H100."]}